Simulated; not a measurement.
{"formula": "Ba2PbSbAs", "space_group": "P2_1/m", "property": "Bader charges", "method": {"name": "r²SCAN+rVV10, with Bader's analysis of the density", "program": "our DFT code", "known_error": "In our tests on over 100 crystals, our DFT code's and VASP's mean charges of an element differed by 0.01 e in the median, and by about 0.3 e at most, in perchlorates, where our DFT code's match a calculation with all the electrons."}, "notes": ["Sites are numbered by element in the order of the structure's list, and are given only where an element's atoms differ by 0.05 e or more.", "A Bader charge is not an oxidation state: in a salt it's usually smaller, and in an alloy it also counts how the atoms share the space.", "Our own script averages the atoms' charges, and gives any maximum of the density on a bond between two like atoms of a non-metal or metalloid to those atoms.", "The values leave out spin–orbit coupling.", "The remaining notes are on the crystal's structure and ground state.", "Without spin–orbit coupling, the gap in r²SCAN+rVV10 of a compound of Pb, Bi or Po can be far wider than the real one, as it is in PbTe and Bi₂Te₃."], "structure": {"cell": {"a": 7.388, "b": 4.708, "c": 11.663, "beta": 106.28}, "sites": [["Ba", "2e", 0.1755, 0.25, 0.3787], ["Ba", "2e", 0.7745, 0.25, 0.0214], ["Pb", "2e", 0.335, 0.25, 0.7726], ["Sb", "2e", 0.682, 0.25, 0.3867], ["As", "2e", 0.9783, 0.25, 0.8209]], "relaxed_in": "r²SCAN+rVV10", "starting_structure": "a calculated one from the Alexandria database"}, "values": {"mean_charges_e": {"Ba": 1.29, "Pb": -0.08, "Sb": -0.99, "As": -1.52}, "charges_of_unlike_sites_e": {"Ba1": 1.35, "Ba2": 1.24}, "mean_basin_volumes_Å3": {"Ba": 31.6, "Pb": 39.1, "Sb": 50.0, "As": 42.4}}, "ground_state": {"method": "r²SCAN+rVV10", "program": "our DFT code", "energy_above_hull_meV_per_atom": 70, "magnetic_order": "none"}, "run_times": {"this_property": ["Our DFT code, r²SCAN+rVV10 single point with Bader charges (10 atoms, 100 k-points): 18 s on 16 vCPUs (Intel Xeon)."]}}